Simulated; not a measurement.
{"formula": "NaCr3S5", "space_group": "C2/m", "property": "band gap", "method": {"name": "HSE06, without phonons or spin–orbit coupling", "program": "dft", "known_error": "In our tests on 44 magnetic insulators of 3d metals, HSE06 missed the measured gap, mostly an edge of absorption, by 0.7 eV on average, and was usually too wide."}, "notes": ["Whether the gap is direct is judged in the zone of the magnetic cell, which is twice as large as the crystal's primitive cell and folds its bands.", "HSE06 can open a false gap in a magnetic chalcogenide, pnictide or intermetallic compound of V, Cr, Fe, Co or Ni that is really a metal, or make a real gap far too wide: in one of our tests three times the measured one.", "The remaining notes are on the crystal's structure and ground state.", "r²SCAN can choose the wrong magnetic order, or give one to a crystal that really has none."], "caution": "The crystal's structure or ground state is in some doubt; see the notes after the results.", "structure": {"cell": {"a": 19.073, "b": 3.499, "c": 12.123, "beta": 124.16}, "sites": [["Na", "4i", 0.2395, 0, 0.2983], ["Cr", "2a", 0, 0, 0], ["Cr", "2c", 0, 0, 0.5], ["Cr", "4i", 0.338, 0, 0.1127], ["Cr", "4i", 0.4779, 0, 0.72], ["S", "4i", 0.0715, 0, 0.8881], ["S", "4i", 0.1017, 0, 0.4339], ["S", "4i", 0.2433, 0, 0.8805], ["S", "4i", 0.4128, 0, 0.8403], ["S", "4i", 0.4251, 0, 0.3489]], "relaxed_in": "r²SCAN", "starting_structure": "a guess, made by putting other elements into another crystal's structure, and relaxing or resizing it with learned potentials"}, "values": {"band_gap_eV": 2.1, "gap_type": "indirect", "least_direct_gap_eV": 2.32}, "ground_state": {"method": "r²SCAN", "program": "dft", "energy_above_hull_meV_per_atom": 18, "band_gap_eV": 1.3, "magnetic_order": "antiferromagnetic"}, "notes_on_the_results": {"notes": ["The remaining notes are on the crystal's structure and ground state.", "In its magnetic order, a distortion shifts atoms by up to 0.04 Å, which is averaged out in the structure that is given."]}, "run_times": {"this_property": ["HSE06 single point with band energies (36 atoms, 12 k-points, bands at 5 k-points, spin-polarised): 3.6 min on 32 vCPUs (Intel Xeon)."]}}